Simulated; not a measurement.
{"material": "β-In₀.₅Ga₁.₅O₃/β-Al₀.₅In₀.₅GaO₃ on β-In₀.₅Ga₁.₅O₃(−201)", "family": "junctions of β-Ga₂O₃'s alloys", "design": {"substrate": "beta-In0.5Ga1.5O3", "face": "-201", "first": "beta-In0.5Ga1.5O3", "second": "beta-Al0.5In0.5GaO3"}, "junction": "β-In₀.₅Ga₁.₅O₃/β-Al₀.₅In₀.₅GaO₃ on β-In₀.₅Ga₁.₅O₃(−201)", "structure": "β-gallia", "substrate": "β-In₀.₅Ga₁.₅O₃", "face": "(−201)", "method": {"program": "dft", "version": "0.2.0 for most permittivities and relaxations of superlattices", "settings": "PAW at 520 eV. Each layer is relaxed in r²SCAN as a strained bulk crystal. Its band edges are those of a dielectric-dependent hybrid, which is PBE0 with its share of exact exchange set once to the inverse of the layer's electronic permittivity in r²SCAN. r²SCAN adds the shifts from a finer k-mesh and from spin–orbit coupling. The potentials at the atoms of an r²SCAN superlattice line up the two layers, whose middles are held while the interfaces relax, and the barriers are the mean of its two interfaces'."}, "check_against_measurements": {"summary": "The barrier for electrons was compared with 10 measured junctions of β-(Al,Ga)₂O₃ on β-Ga₂O₃ (Bhuiyan et al., 2020, 2021 and 2023; Wakabayashi et al., 2018), each a valence offset from photoemission plus measured gaps, with up to 52% Al, which was rounded to eighths. Its mean error was 0.07 eV in a value and 0.12 eV in a change between two junctions, but nine of the ten come from one laboratory and are uncertain by 0.15 to 0.2 eV, and four are on (100), which isn't offered here since its calculated value depends by up to 0.2 eV on where the alloy's cell is cut. The barrier for holes, on which the type of alignment rests, failed its check, and the face's effect, alloys with In or more Al, other substrates and the gaps are unchecked.", "properties": {"barrier for electrons": {"bar": "met", "least_change_taken_as_resolved": "0.2 eV"}}, "failed": {"barrier for holes": "an error in a change of 0.133 eV, against a bar of 0.06 and 0.125 for predicting no change"}}, "warnings": "An alloy is one small ordered cell, the interfaces are undoped, and the atoms don't vibrate. Whether a layer could be grown, or would relax its strain, separate or take another structure, is untested.", "definitions": "The barrier for electrons is the second layer's conduction edge less the first's, and that for holes is the first's valence edge less the second's. Of the four methods, the last is the result, and the only one that the check against measurements speaks of. The substrate only sets the lattice in the plane. Strain is positive under tension, against a lattice that in an alloy is interpolated linearly between calculated ones.", "barriers_from_the_first_layer_into_the_second_eV": {"r²SCAN": {"electrons": 0.254, "holes": -0.183}, "HSE06": {"electrons": 0.218, "holes": -0.187}, "dielectric-dependent hybrid": {"electrons": 0.268, "holes": -0.095}, "that hybrid with spin–orbit coupling": {"electrons": 0.268, "holes": -0.095}}, "calculated_alignment": "between straddling and staggered, as one barrier is under 0.1 eV", "layers": [{"material": "β-In₀.₅Ga₁.₅O₃", "is_an_ordered_model_of_an_alloy": true, "strains_along_the_cell_vectors_in_the_plane_percent": [0.0, 0.0], "principal_strains_in_the_plane_percent": [-0.0, 0.0], "strain_along_the_growth_percent": 0.11, "mean_bonds_A": {"In–O": 2.15, "Ga–O": 2.028, "Ga–O in tetrahedra": 1.851}, "electronic_permittivity_r2scan": 3.85, "share_of_exact_exchange": 0.26, "orbitals_of_the_edges_r2scan": {"valence": {"O 2p": 0.986, "Ga 3d": 0.011}, "conduction": {"O 2s": 0.296, "O 2p": 0.023, "In 5s": 0.194, "Ga 4s": 0.473, "Ga 4p": 0.011}}, "gap_eV": {"r²SCAN": 2.492, "HSE06": 3.605, "dielectric-dependent hybrid": 4.42, "that hybrid with spin–orbit coupling": 4.421}, "structure_before_relaxing_A": {"symbols": ["O", "O", "O", "O", "O", "O", "O", "O", "O", "O", "O", "O", "In", "Ga", "In", "Ga", "Ga", "Ga", "Ga", "Ga"], "cell": [[15.257528, 0.0, 0.0], [0.0, 3.133, 0.0], [3.497942, 0.0, 4.768626]], "positions": [[3.398606, 0.0, 1.034792], [11.02737, 1.5665, 1.034792], [13.509583, 0.0, 1.049098], [5.880819, 1.5665, 1.049098], [8.494688, 0.0, 1.263686], [16.123452, 1.5665, 1.263686], [10.260782, 0.0, 3.50494], [2.632018, 1.5665, 3.50494], [5.245887, 0.0, 3.719528], [12.874651, 1.5665, 3.719528], [15.356864, 0.0, 3.733834], [7.7281, 1.5665, 3.733834], [5.208547, 0.0, 0.028612], [12.837311, 1.5665, 0.028612], [13.546923, 0.0, 4.740014], [5.918159, 1.5665, 4.740014], [15.231058, 0.0, 1.835921], [7.602294, 1.5665, 1.835921], [3.524412, 0.0, 2.932705], [11.153176, 1.5665, 2.932705]]}, "structure_after_relaxing_A": {"symbols": ["O", "O", "O", "O", "O", "O", "O", "O", "O", "O", "O", "O", "In", "Ga", "In", "Ga", "Ga", "Ga", "Ga", "Ga"], "cell": [[15.257528, 0.0, 0.0], [0.0, 3.133, 0.0], [3.520369, 0.0, 4.773967]], "positions": [[3.252927, 0.0, 1.079711], [11.217324, 1.5665, 1.049634], [13.636042, -0.0, 0.980652], [5.892024, 1.5665, 1.149895], [8.403776, 0.0, 1.355759], [16.091821, 1.5665, 1.270778], [10.374121, -0.0, 3.418208], [2.686076, 1.5665, 3.503189], [5.141855, 0.0, 3.793314], [12.885873, 1.5665, 3.624072], [15.52497, -0.0, 3.694256], [7.560573, 1.5665, 3.724333], [5.153892, -0.0, -0.015761], [12.973569, 1.5665, -0.005196], [13.624005, 0.0, 4.789728], [5.804328, 1.5665, 4.779163], [15.286246, -0.0, 1.830421], [7.550317, 1.5665, 1.867712], [3.49165, 0.0, 2.943546], [11.227579, 1.5665, 2.906255]]}}, {"material": "β-Al₀.₅In₀.₅GaO₃", "is_an_ordered_model_of_an_alloy": true, "strains_along_the_cell_vectors_in_the_plane_percent": [0.92, 1.06], "principal_strains_in_the_plane_percent": [0.92, 1.06], "strain_along_the_growth_percent": -0.8, "mean_bonds_A": {"In–O": 2.151, "Al–O": 1.982, "Ga–O in tetrahedra": 1.854}, "electronic_permittivity_r2scan": 3.64, "share_of_exact_exchange": 0.274, "orbitals_of_the_edges_r2scan": {"valence": {"O 2p": 0.985, "Ga 3d": 0.009}, "conduction": {"O 2s": 0.278, "O 2p": 0.081, "In 5s": 0.235, "In 5p": 0.009, "Al 3s": 0.077, "Ga 4s": 0.311, "Ga 4p": 0.005}}, "gap_eV": {"r²SCAN": 2.563, "HSE06": 3.635, "dielectric-dependent hybrid": 4.593, "that hybrid with spin–orbit coupling": 4.595}, "structure_before_relaxing_A": {"symbols": ["O", "O", "O", "O", "O", "O", "O", "O", "O", "O", "O", "O", "In", "Al", "In", "Al", "Ga", "Ga", "Ga", "Ga"], "cell": [[15.257528, 0.0, 0.0], [0.0, 3.133, 0.0], [3.44981, 0.0, 4.702727]], "positions": [[3.388161, 0.0, 1.020492], [11.016925, 1.5665, 1.020492], [13.498994, 0.0, 1.0346], [5.87023, 1.5665, 1.0346], [8.481933, 0.0, 1.246223], [16.110697, 1.5665, 1.246223], [10.225405, 0.0, 3.456504], [2.596641, 1.5665, 3.456504], [5.208344, 0.0, 3.668127], [12.837108, 1.5665, 3.668127], [15.319177, 0.0, 3.682235], [7.690413, 1.5665, 3.682235], [5.208258, 0.0, 0.028216], [12.837022, 1.5665, 0.028216], [13.49908, 0.0, 4.674511], [5.870316, 1.5665, 4.674511], [15.212527, 0.0, 1.81055], [7.583763, 1.5665, 1.81055], [3.494811, 0.0, 2.892177], [11.123575, 1.5665, 2.892177]]}, "structure_after_relaxing_A": {"symbols": ["O", "O", "O", "O", "O", "O", "O", "O", "O", "O", "O", "O", "In", "Al", "In", "Al", "Ga", "Ga", "Ga", "Ga"], "cell": [[15.257528, 0.0, 0.0], [0.0, 3.133, 0.0], [3.549246, 0.0, 4.692957]], "positions": [[3.207191, -0.0, 1.05587], [11.322269, 1.5665, 1.019769], [13.65679, 0.0, 0.920972], [5.87946, 1.5665, 1.099001], [8.414297, -0.0, 1.344266], [16.131977, 1.5665, 1.213867], [10.392477, 0.0, 3.34869], [2.674797, 1.5665, 3.479089], [5.149984, -0.0, 3.771984], [12.927314, 1.5665, 3.593955], [15.599583, 0.0, 3.637087], [7.484505, 1.5665, 3.673187], [5.101491, -0.0, -0.034535], [12.996389, 1.5665, -0.003505], [13.705283, 0.0, 4.727491], [5.810385, 1.5665, 4.696462], [15.314756, 0.0, 1.771049], [7.534545, 1.5665, 1.815509], [3.492017, -0.0, 2.921907], [11.272229, 1.5665, 2.877447]]}}], "superlattice": {"thicknesses_A": {"β-Al₀.₅In₀.₅GaO₃": 14.1, "β-In₀.₅Ga₁.₅O₃": 14.3}, "atoms_held": [1, 4, 7, 10, 13, 16, 19, 22, 25, 28, 31, 34, 37, 40, 43, 46, 49, 52, 55, 58, 61, 64, 67, 70, 73, 76, 79, 82, 85, 88, 91, 94, 97, 100, 103, 106, 109, 112, 115, 118], "structure_before_relaxing_A": {"symbols": ["O", "O", "O", "O", "O", "O", "O", "O", "O", "O", "O", "O", "O", "O", "O", "O", "O", "O", "O", "O", "O", "O", "O", "O", "O", "O", "O", "O", "O", "O", "O", "O", "O", "O", "O", "O", "In", "In", "In", "Al", "Al", "Al", "In", "In", "In", "Al", "Al", "Al", "Ga", "Ga", "Ga", "Ga", "Ga", "Ga", "Ga", "Ga", "Ga", "Ga", "Ga", "Ga", "O", "O", "O", "O", "O", "O", "O", "O", "O", "O", "O", "O", "O", "O", "O", "O", "O", "O", "O", "O", "O", "O", "O", "O", "O", "O", "O", "O", "O", "O", "O", "O", "O", "O", "O", "O", "In", "In", "In", "Ga", "Ga", "Ga", "In", "In", "In", "Ga", "Ga", "Ga", "Ga", "Ga", "Ga", "Ga", "Ga", "Ga", "Ga", "Ga", "Ga", "Ga", "Ga", "Ga"], "cell": [[15.257528, 0.0, 0.0], [0.0, 3.133, 0.0], [5.951317, 0.0, 28.400772]], "positions": [[3.207191, 0.0, 1.05587], [6.756437, 0.0, 5.748827], [10.305683, 0.0, 10.441784], [11.322269, 1.5665, 1.019769], [14.871515, 1.5665, 5.712726], [3.163233, 1.5665, 10.405683], [13.65679, 0.0, 0.920972], [1.948508, 0.0, 5.613929], [5.497754, 0.0, 10.306886], [5.87946, 1.5665, 1.099001], [9.428706, 1.5665, 5.791958], [12.977952, 1.5665, 10.484915], [8.414297, 0.0, 1.344266], [11.963543, 0.0, 6.037223], [15.512789, 0.0, 10.73018], [0.874449, 1.5665, 1.213867], [4.423695, 1.5665, 5.906824], [7.972941, 1.5665, 10.599781], [10.392477, 0.0, 3.34869], [13.941723, 0.0, 8.041647], [17.490969, 0.0, 12.734604], [2.674797, 1.5665, 3.479089], [6.224043, 1.5665, 8.172046], [9.773289, 1.5665, 12.865003], [5.149984, 0.0, 3.771984], [8.69923, 0.0, 8.464941], [12.248476, 0.0, 13.157898], [12.927314, 1.5665, 3.593955], [16.47656, 1.5665, 8.286912], [4.768278, 1.5665, 12.979869], [15.599583, 0.0, 3.637087], [3.891301, 0.0, 8.330044], [7.440547, 0.0, 13.023001], [7.484505, 1.5665, 3.673187], [11.033751, 1.5665, 8.366144], [14.582997, 1.5665, 13.059101], [11.052808, 0.0, 28.366237], [8.650737, 0.0, 4.658422], [12.199983, 0.0, 9.351379], [18.947706, 1.5665, 28.397267], [1.288107, 1.5665, 4.689452], [4.837353, 1.5665, 9.382409], [13.705283, 0.0, 4.727491], [1.997001, 0.0, 9.420448], [5.546247, 0.0, 14.113405], [5.810385, 1.5665, 4.696462], [9.359631, 1.5665, 9.389419], [12.908877, 1.5665, 14.082376], [15.314756, 0.0, 1.771049], [3.606474, 0.0, 6.464006], [7.15572, 0.0, 11.156963], [7.534545, 1.5665, 1.815509], [11.083791, 1.5665, 6.508466], [14.633037, 1.5665, 11.201423], [3.492017, 0.0, 2.921907], [7.041263, 0.0, 7.614864], [10.590509, 0.0, 12.307821], [11.272229, 1.5665, 2.877447], [14.821475, 1.5665, 7.570404], [3.113193, 1.5665, 12.263361], [13.900665, 0.0, 15.158582], [17.421034, 0.0, 19.932549], [5.683875, 0.0, 24.706516], [6.607534, 1.5665, 15.128505], [10.127903, 1.5665, 19.902472], [13.648272, 1.5665, 24.676439], [9.026252, 0.0, 15.059523], [12.546621, 0.0, 19.83349], [16.06699, 0.0, 24.607457], [16.539762, 1.5665, 15.228766], [4.802603, 1.5665, 20.002733], [8.322972, 1.5665, 24.7767], [3.793986, 0.0, 15.43463], [7.314355, 0.0, 20.208597], [10.834724, 0.0, 24.982564], [11.482031, 1.5665, 15.349649], [15.0024, 1.5665, 20.123616], [18.522769, 1.5665, 24.897583], [5.764331, 0.0, 17.497079], [9.2847, 0.0, 22.271046], [12.805069, 0.0, 27.045013], [13.333814, 1.5665, 17.58206], [16.854183, 1.5665, 22.356027], [20.374552, 1.5665, 27.129994], [15.789593, 0.0, 17.872185], [19.309962, 0.0, 22.646152], [7.572803, 0.0, 27.420119], [8.276083, 1.5665, 17.702943], [11.796452, 1.5665, 22.47691], [15.316821, 1.5665, 27.250877], [10.91518, 0.0, 17.773127], [14.435549, 0.0, 22.547094], [17.955918, 0.0, 27.321061], [18.208311, 1.5665, 17.803204], [6.471152, 1.5665, 22.577171], [9.991521, 1.5665, 27.351138], [15.80163, 0.0, 14.06311], [4.064471, 0.0, 18.837077], [7.58484, 0.0, 23.611044], [8.363779, 1.5665, 14.073675], [11.884148, 1.5665, 18.847642], [15.404517, 1.5665, 23.621609], [9.014215, 0.0, 18.868599], [12.534584, 0.0, 23.642566], [10.103636, 0.0, 0.015761], [16.452066, 1.5665, 18.858034], [19.972435, 1.5665, 23.632001], [2.283959, 1.5665, 0.005196], [10.676456, 0.0, 15.909292], [14.196825, 0.0, 20.683259], [17.717194, 0.0, 25.457226], [18.198055, 1.5665, 15.946583], [6.460896, 1.5665, 20.72055], [9.981265, 1.5665, 25.494517], [14.139388, 0.0, 17.022417], [17.659757, 0.0, 21.796384], [5.922598, 0.0, 26.570351], [6.617789, 1.5665, 16.985126], [10.138158, 1.5665, 21.759093], [13.658527, 1.5665, 26.53306]]}, "structure_after_relaxing_A": {"symbols": ["O", "O", "O", "O", "O", "O", "O", "O", "O", "O", "O", "O", "O", "O", "O", "O", "O", "O", "O", "O", "O", "O", "O", "O", "O", "O", "O", "O", "O", "O", "O", "O", "O", "O", "O", "O", "In", "In", "In", "Al", "Al", "Al", "In", "In", "In", "Al", "Al", "Al", "Ga", "Ga", "Ga", "Ga", "Ga", "Ga", "Ga", "Ga", "Ga", "Ga", "Ga", "Ga", "O", "O", "O", "O", "O", "O", "O", "O", "O", "O", "O", "O", "O", "O", "O", "O", "O", "O", "O", "O", "O", "O", "O", "O", "O", "O", "O", "O", "O", "O", "O", "O", "O", "O", "O", "O", "In", "In", "In", "Ga", "Ga", "Ga", "In", "In", "In", "Ga", "Ga", "Ga", "Ga", "Ga", "Ga", "Ga", "Ga", "Ga", "Ga", "Ga", "Ga", "Ga", "Ga", "Ga"], "cell": [[15.257528, 0.0, 0.0], [0.0, 3.133, 0.0], [5.951317, 0.0, 28.400772]], "positions": [[3.250355, 0.0, 1.058746], [6.756437, 0.0, 5.748827], [10.312736, -0.0, 10.434712], [11.307157, 1.5665, 0.997137], [14.871515, 1.5665, 5.712726], [3.157984, 1.5665, 10.407356], [13.635005, 0.0, 0.900206], [1.948508, 0.0, 5.613929], [5.494005, 0.0, 10.301415], [5.895968, 1.5665, 1.099708], [9.428706, 1.5665, 5.791958], [12.97542, 1.5665, 10.500054], [8.427335, 0.0, 1.338875], [11.963543, 0.0, 6.037223], [15.506653, -0.0, 10.731867], [0.822615, 1.5665, 1.233088], [4.423695, 1.5665, 5.906824], [7.974285, 1.5665, 10.603972], [10.398613, 0.0, 3.347004], [13.941723, 0.0, 8.041647], [17.477931, -0.0, 12.739995], [2.673453, 1.5665, 3.474899], [6.224043, 1.5665, 8.172046], [9.825123, 1.5665, 12.845783], [5.153733, -0.0, 3.777456], [8.69923, 0.0, 8.464941], [12.270261, 0.0, 13.178665], [12.929845, 1.5665, 3.578817], [16.47656, 1.5665, 8.286912], [4.75177, 1.5665, 12.979162], [15.59253, 0.0, 3.644159], [3.891301, 0.0, 8.330044], [7.397382, -0.0, 13.020124], [7.489754, 1.5665, 3.671515], [11.033751, 1.5665, 8.366144], [14.598109, 1.5665, 13.081734], [11.090079, 0.0, 28.351186], [8.650737, 0.0, 4.658422], [12.2064, 0.0, 9.35121], [18.936123, 1.5665, 28.375218], [1.288107, 1.5665, 4.689452], [4.833974, 1.5665, 9.38083], [13.698866, -0.0, 4.72766], [1.997001, 0.0, 9.420448], [5.508976, -0.0, 14.128456], [5.813764, 1.5665, 4.69804], [9.359631, 1.5665, 9.389419], [12.92046, 1.5665, 14.104424], [15.273064, 0.0, 1.785672], [3.606474, 0.0, 6.464006], [7.148153, -0.0, 11.15152], [7.548395, 1.5665, 1.8127], [11.083791, 1.5665, 6.508466], [14.63423, 1.5665, 11.221334], [3.499585, 0.0, 2.927351], [7.041263, 0.0, 7.614864], [10.632201, -0.0, 12.293199], [11.271036, 1.5665, 2.857537], [14.821475, 1.5665, 7.570404], [3.099343, 1.5665, 12.26617], [13.858434, 0.0, 15.156493], [17.421034, 0.0, 19.932549], [5.675993, -0.0, 24.714999], [6.622224, 1.5665, 15.15095], [10.127903, 1.5665, 19.902472], [13.65271, 1.5665, 24.674864], [9.049247, 0.0, 15.07882], [12.546621, 0.0, 19.83349], [16.069988, 0.0, 24.61355], [16.525466, 1.5665, 15.226959], [4.802603, 1.5665, 20.002733], [8.32479, 1.5665, 24.762483], [3.782245, 0.0, 15.440816], [7.314355, 0.0, 20.208597], [10.839524, -0.0, 24.979568], [11.533383, 1.5665, 15.328925], [15.0024, 1.5665, 20.123616], [18.520658, 1.5665, 24.892277], [5.759531, 0.0, 17.500074], [9.2847, 0.0, 22.271046], [12.81681, -0.0, 27.038826], [13.335924, 1.5665, 17.587366], [16.854183, 1.5665, 22.356027], [20.3232, 1.5665, 27.150718], [15.786595, -0.0, 17.866092], [19.309962, 0.0, 22.646152], [7.549807, -0.0, 27.400823], [8.274265, 1.5665, 17.71716], [11.796452, 1.5665, 22.47691], [15.331117, 1.5665, 27.252684], [10.923062, 0.0, 17.764644], [14.435549, 0.0, 22.547094], [17.998149, -0.0, 27.323149], [18.203873, 1.5665, 17.804779], [6.471152, 1.5665, 22.577171], [9.976831, 1.5665, 27.328693], [15.764315, 0.0, 14.078345], [4.064471, 0.0, 18.837077], [7.577951, -0.0, 23.611115], [8.374951, 1.5665, 14.095662], [11.884148, 1.5665, 18.847642], [15.407775, 1.5665, 23.623204], [9.021104, 0.0, 18.868528], [12.534584, 0.0, 23.642566], [10.140951, -0.0, 0.000525], [16.448808, 1.5665, 18.856439], [19.972435, 1.5665, 23.632001], [2.272787, 1.5665, -0.016791], [10.718056, 0.0, 15.893947], [14.196825, 0.0, 20.683259], [17.724427, -0.0, 25.461923], [18.185523, 1.5665, 15.949621], [6.460896, 1.5665, 20.72055], [9.979948, 1.5665, 25.474772], [14.132156, 0.0, 17.01772], [17.659757, 0.0, 21.796384], [5.880998, -0.0, 26.585695], [6.619107, 1.5665, 17.00487], [10.138158, 1.5665, 21.759093], [13.67106, 1.5665, 26.530021]]}}, "run_times": ["r²SCAN relaxation of a strained layer in the DFT code, 2 runs (20 atoms): 62 to 76 s each on 16 vCPUs (AMD EPYC, Intel Xeon).", "r²SCAN bands and permittivity of a strained layer in the DFT code, 2 runs (20 atoms): 50 to 75 s each on 16 vCPUs (AMD EPYC).", "r²SCAN, HSE06, dielectric-dependent hybrid and spin–orbit levels of a strained layer in the DFT code, 2 runs (20 atoms): 37 to 52 s each on 16 vCPUs (AMD EPYC).", "r²SCAN relaxation of the superlattice (120 atoms): 41 s on 16 vCPUs (AMD EPYC)."]}